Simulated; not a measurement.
{"conductor": "TaP (TaAs type)", "space_group": "I4_1md (109)", "shape": "a free-standing (001) film whose faces are the two unlike sides of one cut, with the upper ending in Ta", "atoms_in_the_bare_cut's_repeat": "Ta2P2", "cover_on_the_upper_face": "F", "nominal_thickness_nm_at_r²SCAN's_lattice": 0.57, "series": ["The (001) films of TaP (TaAs type) whose faces are the two unlike sides of one cut, with the upper ending in Ta, with F on the upper face", "Covers on the 0.57 nm (001) film of TaP (TaAs type) whose faces are the two unlike sides of one cut, with the upper ending in Ta"], "about": "The ballistic conductance counts the channels that are open along the current, with the atoms at rest. It's the most that this perfect periodic structure could pass, with ideal contacts, and isn't a resistivity: a real line conducts far less once it's longer than a mean free path, and roughness can scatter its surface's states most.", "method": "Plane-wave PAW DFT in VASP, in r²SCAN, PBEsol, RPBE and PBEsol+SOC, at 450 eV, with the datasets F, P and Ta_pv, about 13 Å of vacuum and no dipole correction. The structure is r²SCAN's, and in PBEsol and RPBE it's scaled evenly to that method's own bulk volume, without being relaxed again. PBEsol+SOC adds spin–orbit coupling to PBEsol's converged potential, without further self-consistency. The self-consistent run, which gives the work function, has a Gaussian smearing of 0.06 eV, and k-points that span 60 Å or more. In its fixed potential we took the bands and their slopes at 816 k-points in r²SCAN, on a mesh that is 2 times as fine near the Fermi level. Our own script then continued each level linearly across its cell of that mesh, found the chemical potential at 300 K, and averaged the number of open channels over the electrons' energies. The bulk's values are calculated likewise, along the same direction, with our tests' finer mesh and shorter step, which may still leave them a few per cent too high. The nominal thickness is that of a layer that holds the conductor's atoms at the bulk's mean volume for an atom. The adsorption energy is over the bare film and half of a molecule of F2, at 0 K and with no zero-point energy, so a negative one binds. 1 fΩ m² is 10⁻¹⁵ Ω m², and one quantum is 77.5 µS.", "structure_found_by": "It's a flat cut through the crystal. It keeps r²SCAN's bulk lattice along its plane, in the shortest repeat. PBEsol relaxed all its atoms, both as cut and from a shaken start with no symmetry. The shaken one ended no lower, to within 4 meV, so r²SCAN then relaxed the other. Longer repeats and other packings weren't searched, so it needn't be the lowest form, and a real film might reconstruct or break up. One F atom in each repeat was then set on the upper face at 6 places in turn, and the whole film was shaken and relaxed in PBEsol. Those ended up to 0.21 eV apart, and r²SCAN relaxed the lowest, in any symmetry that it nearly had and that cost it no energy. It did the same for the next that was over 0.02 eV higher, and this is the lower of the two. Other coverages, other orders and starts beneath the face weren't tried. The cover has one atom in each repeat of the bare film, or 9.0 per nm². It's perfectly ordered, so it changes the bands but scatters nothing. Its atoms lie 3.3 Å apart, in rows that are 3.3 Å apart and run at 0° to [100] and 90° to [010]. r²SCAN's relaxation has 0.1 eV of smearing, and k-points that span 40 Å or more. With those it also tried a start with parallel moments and one with mixed signs. No moment of 0.1 μB stayed that lowers the cell by 3 meV, so the final runs start with no spin. The bare film, with which it's compared, is magnetic.", "tests": "Our sums gave free electrons' exact conductance within 1% in one, two and three dimensions, but they can miscount at a node or a small gap, usually upwards, unless the mesh there is very fine. Several metals' bulk conductances are within about 1% of those that a second code, our DFT code, gave by another method, and CoSi's and CuAl2's within 3%. A finer mesh moved most tested bulks' by at most about 1%. In seven films, of Cu, Ru, Mo, NiAl, MoP, CoSi and NbAs, a cutoff of 600 eV, 5 Å more vacuum, denser k-points or a finer mesh for the bands moved r²SCAN's conductance by at most 1.1%, its excess energy by 0.4% and its work function by 0.03 eV (0.7%). ", "lab_check": "The conductance hasn't been checked against measurements. The work functions missed our check, on 24 clean faces of ten elements, in films of 1.5 nm or more, against Derry, Kern and Worth's recommended values (as arXiv:1902.07811 quotes them). On average r²SCAN's were 0.28 eV (5.9%) off, PBEsol's 0.20 eV (4.2%) and RPBE's 0.41 eV (8.7%), mostly too low, where our mark was 5%. Their changes between faces were 38 to 43% off, against a mark of 35%, though about 89% had the right sign.", "doubts": ["Some of these results are doubtful; see the notes after them."], "results": {"r²SCAN": {"ballistic_conductance_along": {"[100]": {"in_quanta_of_2e2_over_h_per_nm_of_width": 5.77, "per_area_of_the_cross_section_per_fOhm_m2": 0.785, "the_bulk's_per_fOhm_m2": 0.0484, "over_the_bulk's": 16.2, "over_the_bare_film's": 2.15, "quanta_with_the_chemical_potential_shifted_by_eV": {"-0.2": 6.05, "-0.1": 5.56, "+0.1": 6.06, "+0.2": 5.28}, "conductivity_over_the_bulk's_if_all_states_had_one_lifetime": 13.9}, "[010]": {"in_quanta_of_2e2_over_h_per_nm_of_width": 2.35, "per_area_of_the_cross_section_per_fOhm_m2": 0.32, "the_bulk's_per_fOhm_m2": 0.0484, "over_the_bulk's": 6.62, "over_the_bare_film's": 0.819, "quanta_with_the_chemical_potential_shifted_by_eV": {"-0.2": 3.02, "-0.1": 2.55, "+0.1": 2.42, "+0.2": 2.51}, "conductivity_over_the_bulk's_if_all_states_had_one_lifetime": 3.5}}, "density_of_states_at_the_chemical_potential_per_eV_and_atom_of_the_conductor": 0.516, "the_bulk's_density_of_states": 0.0328, "mean_of_the_two_faces'_work_functions_eV": 5.49, "adsorption_energy_eV_per_atom": -5.14}, "PBEsol": {"lengths_scaled_by": 0.994, "ballistic_conductance_along": {"[100]": {"in_quanta_of_2e2_over_h_per_nm_of_width": 5.62, "per_area_of_the_cross_section_per_fOhm_m2": 0.769, "the_bulk's_per_fOhm_m2": 0.0482, "over_the_bulk's": 16.0, "over_the_bare_film's": 1.04, "quanta_with_the_chemical_potential_shifted_by_eV": {"-0.2": 6.45, "-0.1": 5.85, "+0.1": 5.93, "+0.2": 4.93}, "conductivity_over_the_bulk's_if_all_states_had_one_lifetime": 13.2}, "[010]": {"in_quanta_of_2e2_over_h_per_nm_of_width": 2.61, "per_area_of_the_cross_section_per_fOhm_m2": 0.358, "the_bulk's_per_fOhm_m2": 0.0482, "over_the_bulk's": 7.42, "over_the_bare_film's": 0.535, "quanta_with_the_chemical_potential_shifted_by_eV": {"-0.2": 2.74, "-0.1": 2.49, "+0.1": 2.77, "+0.2": 2.5}, "conductivity_over_the_bulk's_if_all_states_had_one_lifetime": 4.12}}, "density_of_states_at_the_chemical_potential_per_eV_and_atom_of_the_conductor": 0.555, "the_bulk's_density_of_states": 0.0335, "mean_of_the_two_faces'_work_functions_eV": 5.36, "adsorption_energy_eV_per_atom": -4.96}, "RPBE": {"lengths_scaled_by": 1.0073, "ballistic_conductance_along": {"[100]": {"in_quanta_of_2e2_over_h_per_nm_of_width": 5.6, "per_area_of_the_cross_section_per_fOhm_m2": 0.756, "the_bulk's_per_fOhm_m2": 0.0478, "over_the_bulk's": 15.8, "over_the_bare_film's": 1.11, "quanta_with_the_chemical_potential_shifted_by_eV": {"-0.2": 6.1, "-0.1": 5.56, "+0.1": 5.87, "+0.2": 4.85}, "conductivity_over_the_bulk's_if_all_states_had_one_lifetime": 13.5}, "[010]": {"in_quanta_of_2e2_over_h_per_nm_of_width": 2.45, "per_area_of_the_cross_section_per_fOhm_m2": 0.331, "the_bulk's_per_fOhm_m2": 0.0478, "over_the_bulk's": 6.93, "over_the_bare_film's": 0.495, "quanta_with_the_chemical_potential_shifted_by_eV": {"-0.2": 3.0, "-0.1": 2.56, "+0.1": 2.65, "+0.2": 2.43}, "conductivity_over_the_bulk's_if_all_states_had_one_lifetime": 3.68}}, "density_of_states_at_the_chemical_potential_per_eV_and_atom_of_the_conductor": 0.562, "the_bulk's_density_of_states": 0.036, "mean_of_the_two_faces'_work_functions_eV": 5.27, "adsorption_energy_eV_per_atom": -4.65}, "PBEsol+SOC": {"lengths_scaled_by": 0.994, "ballistic_conductance_along": {"[100]": {"in_quanta_of_2e2_over_h_per_nm_of_width": 5.68, "per_area_of_the_cross_section_per_fOhm_m2": 0.776, "the_bulk's_per_fOhm_m2": 0.0333, "over_the_bulk's": 23.3, "quanta_with_the_chemical_potential_shifted_by_eV": {"-0.2": 6.38, "-0.1": 5.97, "+0.1": 5.83, "+0.2": 4.75}, "conductivity_over_the_bulk's_if_all_states_had_one_lifetime": 24.7}, "[010]": {"in_quanta_of_2e2_over_h_per_nm_of_width": 2.65, "per_area_of_the_cross_section_per_fOhm_m2": 0.362, "the_bulk's_per_fOhm_m2": 0.0333, "over_the_bulk's": 10.9, "quanta_with_the_chemical_potential_shifted_by_eV": {"-0.2": 2.77, "-0.1": 2.46, "+0.1": 2.73, "+0.2": 2.34}, "conductivity_over_the_bulk's_if_all_states_had_one_lifetime": 7.33}}, "density_of_states_at_the_chemical_potential_per_eV_and_atom_of_the_conductor": 0.601, "the_bulk's_density_of_states": 0.0335}}, "agreement_on_the_conductance_per_area": {"[100]": {"range_across_methods_as_percent_of_their_mean": 4, "it_is": "above the bulk's in every method"}, "[010]": {"range_across_methods_as_percent_of_their_mean": 12, "it_is": "above the bulk's in every method"}}, "inside_the_film": {"about": "In r²SCAN. The shares of the conductance along [100] weigh each state by its projections on the atoms' spheres, which favour d orbitals.", "layers": 4, "spacings_of_the_top_layers_in_the_bulk_and_here_A": [[0.949, 0.989], [1.901, 1.888], [0.949, 0.983]], "the_cover": {"atoms_per_nm2": 9.0, "height_over_the_conductor's_highest_atom_A": 1.43, "bonds_within_1.25_times_its_shortest_A": {"Ta": [2.19, 2.19]}, "percent_of_the_conductance": 3.4}, "percent_of_the_conductance_by_layer_from_the_top": [["Ta", 62.9], ["P", 2.6], ["Ta", 20.7], ["P", 10.5]]}, "structure_in_r²SCAN": {"repeat_A": [[3.3248, 0.0, 0.0], [0.0, 3.3248, 0.0]], "currents'_directions": {"[100]": [1.0, 0.0, 0.0], "[010]": [0.0, -1.0, 0.0]}, "atoms_A": [["P", 0.07, 1.612, 7.4], ["Ta", 1.732, -0.05, 8.383], ["P", 1.732, 1.612, 10.271], ["Ta", 0.07, -0.05, 11.26], ["F", 0.07, 1.612, 12.687]]}, "notes_on_the_results": {"doubts": ["Of the bare film. It has moments in r²SCAN, unlike the bulk in these runs. r²SCAN tends to overestimate a metal's moments, so they may be too large or spurious.", "Of the bare film. The methods differ by over half on the largest moment, which is part of their spread."]}, "run_times": ["r²SCAN relaxation of a bulk crystal, in VASP, 2 runs (4 atoms): 54 to 181 s each on 16 vCPUs (AMD EPYC, Intel Xeon).", "r²SCAN bands of a bulk crystal, in VASP (4 atoms): 4,726 s on 32 vCPUs (Intel Xeon).", "PBEsol relaxation of a bulk crystal, in VASP, 2 runs (4 atoms): 17 to 97 s each on 16 vCPUs (AMD EPYC).", "PBEsol bands of a bulk crystal, in VASP (4 atoms): 1,688 s on 32 vCPUs (Intel Xeon).", "RPBE relaxation of a bulk crystal, in VASP, 2 runs (4 atoms): 16 to 93 s each on 16 vCPUs (AMD EPYC, Intel Xeon).", "RPBE bands of a bulk crystal, in VASP (4 atoms): 1,651 s on 32 vCPUs (Intel Xeon).", "PBEsol bands with spin–orbit coupling of a bulk crystal, in VASP (4 atoms): 15,539 s on 32 vCPUs (Intel Xeon).", "PBEsol relaxation of a film, in VASP, 10 runs (4 to 5 atoms): 28 to 568 s each on 16 vCPUs (AMD EPYC, Intel Xeon).", "r²SCAN relaxation of a film, in VASP, 4 runs (4 to 5 atoms): 208 to 477 s each on 16 vCPUs (AMD EPYC).", "r²SCAN single point of a film, in VASP, 8 runs (4 to 5 atoms): 126 to 717 s each on 16 vCPUs (AMD EPYC, Intel Xeon).", "r²SCAN bands of a film, in VASP, 2 runs (4 to 5 atoms): 1,289 to 2,152 s each on 16 vCPUs (AMD EPYC, Intel Xeon).", "r²SCAN single point of a bulk crystal, in VASP (4 atoms): 94 s on 16 vCPUs (AMD EPYC).", "PBEsol bands of a film, in VASP, 2 runs (4 to 5 atoms): 399 to 566 s each on 16 vCPUs (AMD EPYC).", "PBEsol single point of a film, in VASP, 2 runs (4 atoms): 130 to 166 s each on 16 vCPUs (AMD EPYC).", "PBEsol single point of a bulk crystal, in VASP (4 atoms): 56 s on 16 vCPUs (Intel Xeon).", "RPBE bands of a film, in VASP, 2 runs (4 to 5 atoms): 407 to 425 s each on 16 vCPUs (AMD EPYC).", "RPBE single point of a film, in VASP, 2 runs (4 atoms): 105 to 134 s each on 16 vCPUs (AMD EPYC, Intel Xeon).", "RPBE single point of a bulk crystal, in VASP (4 atoms): 102 s on 16 vCPUs (AMD EPYC).", "r²SCAN relaxation of a molecule, in VASP, 2 runs (2 atoms): 22 to 31 s each on 16 vCPUs (AMD EPYC).", "r²SCAN single point of a molecule, in VASP (2 atoms): 42 s on 16 vCPUs (AMD EPYC).", "PBEsol relaxation of a molecule, in VASP, 2 runs (2 atoms): 6 to 47 s each on 16 vCPUs (AMD EPYC).", "PBEsol single point of a molecule, in VASP (2 atoms): 12 s on 16 vCPUs (AMD EPYC).", "RPBE relaxation of a molecule, in VASP, 2 runs (2 atoms): 8 to 17 s each on 16 vCPUs (AMD EPYC).", "RPBE single point of a molecule, in VASP (2 atoms): 12 s on 16 vCPUs (AMD EPYC).", "PBEsol bands with spin–orbit coupling of a film, in VASP (5 atoms): 2,356 s on 16 vCPUs (AMD EPYC)."]}